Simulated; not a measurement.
{"fragment": "Al(CH3)3Cl", "formula": "AlC3H9Cl", "face": "Mo(321)", "about": "Part of a network of reactions for the thermal atomic layer deposition of Mo on itself. The slab was cut from the crystal at rev-vdW-DF2's lattice (a = 3.149 Å), and is 8.2 Å thick, with its lowest 45% of atoms held. It has narrow (110) terraces, between close-packed steps. In rev-vdW-DF2's tests of this slab with Cl, CO and an adatom, a finer k-mesh than the energies' moved an energy of adsorption by up to 0.02 eV (0.9%), a wider cell (where the site was the same) by 0.010 eV (0.5%), and more held layers by 0.007 eV (0.4%), where the percentages are of those energies' mean size.", "method": "Plane-wave PAW DFT. rev-vdW-DF2 made the structures and vibrations, from starts that learned potentials proposed, and r²SCAN+rVV10, optB88-vdW and RPBE are single points on those structures. optB88-vdW is close kin to rev-vdW-DF2, so their agreement shows little, and RPBE has no dispersion, so it binds large fragments too weakly. A star marks what is adsorbed. Each fragment is alone in its cell on a clean face, where a film that grows is crowded and rough. Energies are electronic, with no zero-point energy unless they say so. The slab is Mo66, with its lowest 30 atoms held, in a cell of 1.11 nm² by 27.5 Å, with a dipole correction. Its k-mesh is 2×2 shifted for structures and 3×3 for energies, which are extrapolated from a Gaussian smearing of 0.2 eV. Each energy had a search for lower electronic states. rev-vdW-DF2's also tested for a magnet, and the other methods have spin only where it found one. Free molecules and solids were relaxed in rev-vdW-DF2 too, in cells and meshes of their own, and each method has one cutoff for them and the slab. Atoms count as bonded within 1.22 times the sum of their covalent radii plus 0.1 Å, and hollows of different stacking aren't told apart. Wavenumbers are with the slab held still, so by the reduced mass the stretch of a bond to one of its atoms is too low, by up to about half where that atom is much the lighter.", "search": "The learned potential PET-MAD relaxed 112 starts, which were made by docking it at random sites. It then tried 96 changes to the lowest. Another learned potential relaxed 144 more starts. DFT relaxed 5 of the proposed structures.", "known_errors": ["Against 9 binding energies of H, O and small molecules on Ru, Rh and Ir, derived from measurements, the mean absolute error was 0.33 eV (29% of the mean size) in rev-vdW-DF2, 0.49 (43%) in r²SCAN+rVV10, 0.33 (29%) in optB88-vdW and 0.29 (25%) in RPBE. In rev-vdW-DF2, all of them were too strong. RPBE's error is mostly that of NH₃ and two alkanes, which it binds too weakly or not at all. In rev-vdW-DF2, 7 differences between them of over 0.2 eV (0.61 on average) were 25% off, and 100% had the right sign. So rev-vdW-DF2 missed our pass mark (0.2 eV and 25%, with differences under 50% off and 85% right in sign). Trends between faces are barely tested. No measured case had a halogen, a precursor or a large ligand, or was on Mo or a compound.", "In all 26 whole reactions that were checked against tabulated enthalpies (of metal halides, carbonyls and RuO₄), all four methods put the way from the gaseous precursor to the film too far uphill, by a mean 1.6 to 1.9 eV a molecule (47% to 57% of the mean size). Their spread doesn't show this error, and how it's shared among the steps is unknown.", "A random 75 early fragments were searched again, about three times as hard and from another seed. In rev-vdW-DF2 that found a state over 0.1 eV lower (3% of a mean formation energy) in 6 of them, by at most 0.8 eV. The larger ones among them had had about 50 to 65 starts on PET-MAD, where later ones have 112."], "first_starts_that_became_something_else_on_PET-MAD": {"Al(CH3)3* + Cl*": 31, "Al(CH3)* + 2 CH3* + Cl*": 17, "Al(CH3)2* + CH3* + Cl*": 16, "Al(CH3)2Cl* + CH3*": 12, "others": 1}, "formation_energy_eV": {"reaction": "Al(solid) + 3 CH4(g) + HCl(g) → Al(CH3)3Cl* + 2 H2(g)", "rev-vdW-DF2": -1.55, "r²SCAN+rVV10": -1.83, "optB88-vdW": -1.68, "RPBE": 0.27, "range": "2.10 eV, 158% of their mean size (0.28 eV without RPBE)", "signs": "differ, but only by RPBE's"}, "in_rev-vdW-DF2": {"bonded": "Al to 3 Mo; C to 2 Mo; C to 1 Mo; Cl to 2 Mo", "bonds_to_the_slab_Å": {"Al1–Mo(s)": [2.67, 2.85, 2.92], "C2–Mo(s)": [2.36, 2.42], "C10–Mo(s)": [2.53], "Cl14–Mo(s)": [2.6, 2.62]}, "own_bonds_Å": {"Al1–C2": 2.52, "Al1–C6": 1.97, "Al1–C10": 2.08, "Al1–Cl14": 2.42}, "bader_charge_e": -0.82, "bader_charges_e": {"Al1": 1.86, "C2": -0.57, "C6": -0.7, "C10": -0.68, "Cl14": -0.74}, "work_function_eV": {"clean": 4.45, "with_it": 4.12}, "d_band_centre_of_the_bonded_atoms_when_clean_eV": -0.18, "largest_move_of_a_slab_atom_Å": 0.21, "wavenumbers_cm-1": "54 64 94 103 117 137 159 168 181 194 235 251 273 304 332 356 456 482 517 627 651 660 676 699 1166 1178 1196 1325 1342 1356 1387 1399 1406 2572 2780 2874 2912 2930 2932 3004 3011 3013", "poses_and_their_eV_above_it_on_the_structures_mesh": [["Al to 3 Mo; C to 2 Mo; C to 1 Mo; Cl to 2 Mo", 0.0], ["C to 1 Mo; Cl to 2 Mo", 0.17], ["C to 1 Mo; Cl to 2 Mo", 0.25]], "structure_Å": "Al1 0.00 0.00 2.03; C2 1.44 2.05 1.79; H3 1.19 1.83 2.84; H4 1.14 3.12 1.62; H5 2.54 2.08 1.71; C6 -1.01 0.31 3.69; H7 -0.69 -0.38 4.49; H8 -2.08 0.13 3.50; H9 -0.91 1.34 4.06; C10 1.88 -0.82 2.38; H11 2.07 -0.38 3.38; H12 2.88 -0.60 1.88; H13 1.79 -1.91 2.47; Cl14 -0.97 -2.07 1.20; Mo(s) -1.17 -0.24 -0.64; Mo(s) -0.20 2.08 0.08; Mo(s) 1.85 0.34 0.13; Mo(s) 0.80 -2.21 -0.73"}, "doubts": ["Some of these results are doubtful; see the notes after them."], "notes_on_the_results": {"doubts": ["In DFT 2 of its 5 starts didn't stay whole, and the lowest of those became Al(CH3)* + 2 CH3* + Cl*, so this minimum may be a high and short-lived one, whose energy is no guide to how strongly the face binds it."]}, "run_times": ["a search for a fragment's poses with the learned potential PET-MAD (80 atoms): 681 s on 16 vCPUs (AMD EPYC).", "relaxations with a learned potential, and not DFT (80 atoms): 37 s on one shared H100.", "rev-vdW-DF2 relaxation of a slab, 6 runs (66 to 80 atoms): 29 to 689 s each on 16 vCPUs (AMD EPYC, Intel Xeon).", "rev-vdW-DF2 single point on a slab, with a search for lower electronic states, 3 runs (66 to 80 atoms): 27 to 411 s each on 16 vCPUs (AMD EPYC).", "r²SCAN+rVV10 single point on a slab, with a search for lower electronic states, 2 runs (66 to 80 atoms): 185 to 566 s each on 16 vCPUs (AMD EPYC, Intel Xeon).", "optB88-vdW single point on a slab, with a search for lower electronic states, 2 runs (66 to 80 atoms): 40 to 67 s each on 16 vCPUs (AMD EPYC).", "RPBE single point on a slab, with a search for lower electronic states, 2 runs (66 to 80 atoms): 35 to 63 s each on 16 vCPUs (AMD EPYC, Intel Xeon).", "rev-vdW-DF2 force constants of an adsorbate by finite differences in the DFT code, 3 runs (80 atoms): 470 to 621 s each on 16 vCPUs (AMD EPYC, Intel Xeon)."]}